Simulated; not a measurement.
{"formula": "C3H4BrN3O3Pb", "space_group": "Pna2_1", "property": "band gap under pressure", "method": {"name": "r²SCAN+rVV10, from cells of slightly less and more volume with the shape and atoms relaxed, at 0 K", "program": "dft", "known_error": "In our tests of r²SCAN on nine mostly stiff crystals without moments, the gap's dE/d ln V was on average 1.0 eV from the measured one and its dE/dP 7 meV per GPa, though a soft crystal's error per GPa can be many times that."}, "notes": ["The slopes leave out spin–orbit coupling, which can change them.", "The remaining notes are on the crystal's structure and ground state.", "The gap in r²SCAN+rVV10 is typically 20 to 30% too narrow, by our tests."], "structure": {"cell": {"a": 8.482, "b": 14.982, "c": 5.764}, "sites": [["Pb", "4a", 0.1961, 0.0788, 0], ["C", "4a", 0.0163, 0.2842, 0.0994], ["C", "4a", 0.0476, 0.7454, 0.3719], ["C", "4a", 0.098, 0.824, 0.0791], ["O", "4a", 0.0414, 0.6458, 0.6836], ["O", "4a", 0.0763, 0.4605, 0.5234], ["O", "4a", 0.1198, 0.2351, 0.1909], ["N", "4a", 0.0047, 0.8213, 0.263], ["N", "4a", 0.1609, 0.7014, 0.2633], ["N", "4a", 0.1924, 0.7527, 0.0785], ["H", "4a", 0.0438, 0.4177, 0.4036], ["H", "4a", -0.0213, 0.489, 0.5698], ["H", "4a", 0.1, 0.8744, 0.945], ["H", "4a", 0.2241, 0.2374, 0.4539], ["Br", "4a", 0.1771, -0.0114, 0.5446]], "relaxed_in": "r²SCAN+rVV10", "starting_structure": "a measured one from the Crystallography Open Database"}, "values": {"gap_slope_with_pressure_meV_per_GPa": -56.4, "gap_slope_with_log_volume_eV": 1.33, "least_direct_gap_slope_with_log_volume_eV": 1.35, "hydrostatic_bulk_modulus_GPa": 23.6}, "ground_state": {"method": "r²SCAN+rVV10", "program": "dft", "energy_above_hull_meV_per_atom": 138, "band_gap_eV": 3.44, "band_gap_with_spin_orbit_eV": 3.37, "magnetic_order": "none"}, "notes_on_the_results": {"notes": ["With 2% less and more volume (steps of 0.02 in ln V), and the shape and atoms relaxed, the pressure changes by +0.49 and −0.45 GPa, which is a bulk modulus of 23.6 GPa. Each 1% of volume changes a by 0.04%, b by 0.82% and c by 0.14%.", "The r²SCAN+rVV10 gap changes by −29 meV when squeezed and by +24 meV when stretched, so dE/d ln V is 1.33 eV and dE/dP is −56.4 meV per GPa.", "The gap stays direct, so the least direct gap has nearly the same slope."]}, "run_times": {"this_property": ["r²SCAN+rVV10 relaxation in a fixed cell, 6 runs (60 atoms, 60 k-points): from 24 s (1 step) to 4.2 min (8 steps) on 16 vCPUs, summing to 15 min.", "r²SCAN+rVV10 single point with band energies, 3 runs (60 atoms, 12 k-points, bands at 38 k-points): 23 to 52 s each on 16 vCPUs, summing to 1.9 min.", "Together these used 4.4 vCPU-hours."]}}